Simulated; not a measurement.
{"formula": "Mo4Mn3", "space_group": "P6/mmm", "property": "Bader charges", "method": {"name": "r²SCAN, with Bader's analysis of the density", "program": "our DFT code", "known_error": "In our tests on over 100 crystals, our DFT code's and VASP's mean charges of an element differed by 0.01 e in the median, and by about 0.3 e at most, in perchlorates, where our DFT code's match a calculation with all the electrons."}, "notes": ["Sites are numbered by element in the order of the structure's list, and are given only where an element's atoms differ by 0.05 e or more.", "A Bader charge is not an oxidation state: in a salt it's usually smaller, and in an alloy it also counts how the atoms share the space.", "Our own script averages the atoms' charges, and gives any maximum of the density on a bond between two like atoms of a non-metal or metalloid to those atoms.", "Electrons between the atoms, as in an electride, count as an atom's unless the density has a maximum there.", "The remaining notes are on the crystal's structure and ground state.", "A non-collinear magnetic order, of which none was calculated, may be lower.", "r²SCAN can give a metal moments that are too large, or that the real one lacks, and can choose the wrong order."], "caution": "The crystal's structure or ground state is in some doubt; see the notes after the results.", "values": {"mean_charges_e": {"Mo": 0.05, "Mn": -0.06}, "charges_of_unlike_sites_e": {"Mo1": 0.08, "Mo2": 0.01}, "mean_basin_volumes_Å3": {"Mo": 16.1, "Mn": 12.0}}, "structure": {"cell": {"a": 4.88, "c": 4.861}, "sites": [["Mo", "2c", "1/3", "2/3", 0], ["Mo", "2e", 0, 0, 0.245], ["Mn", "3g", 0.5, 0, 0.5]], "relaxed_in": "r²SCAN", "starting_structure": "a calculated one from the Alexandria database"}, "ground_state": {"method": "r²SCAN", "program": "our DFT code", "energy_above_hull_meV_per_atom": 108, "magnetic_order": "antiferromagnetic"}, "notes_on_the_results": {"notes": ["The remaining notes are on the crystal's structure and ground state.", "In its magnetic order, a distortion strains the crystal by up to 0.4% and shifts atoms by up to 0.08 Å, which is averaged out in the structure that is given."]}, "run_times": {"this_property": ["Our DFT code, r²SCAN single point with Bader charges (14 atoms, 500 k-points, spin-polarised): 79 s on 16 vCPUs (AMD EPYC)."]}}